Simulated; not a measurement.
{"formula": "Cu8AuSe6", "space_group": "R-3", "property": "plasma frequency and Fermi velocity", "method": {"name": "r²SCAN", "program": "The DFT code and BoltzTraP2 26.3.1", "known_error": "In our tests on 28 metals, its plasma frequencies missed the measured ones by 13% in the median and were mostly too high, most of all in the magnets Fe and FeSn, at 1.7 and 2.6 times the measured."}, "notes": ["BoltzTraP2 interpolated the bands from 432 irreducible k-points. The sums over the Fermi surface are at 300 K, without spin–orbit coupling. The plasma frequency is Drude's, unscreened. All electrons are taken to have one mean free path λ, which isn't calculated. Correlations that make electrons heavier are left out."], "values": {"plasma_frequency_eV": 2.37, "rms_fermi_velocity_1e5_m_per_s": 2.95, "resistivity_times_mean_free_path_1e-16_ohm_m2": 28.4, "lowest_plasma_frequency_eV": 1.56, "highest_plasma_frequency_eV": 2.68, "resistivity_times_mean_free_path_along_best_axis_1e-16_ohm_m2": 22.7, "resistivity_times_mean_free_path_along_worst_axis_1e-16_ohm_m2": 56.3}, "structure": {"cell": {"a": 6.736, "c": 20.813}, "sites": [["Cu", "6c", 0, 0, 0.4352], ["Cu", "18f", 0.024, 0.2673, 0.142], ["Au", "3a", 0, 0, 0], ["Se", "18f", 0.0057, 0.6557, 0.409]], "relaxed_in": "r²SCAN", "starting_structure": "a calculated one from the Alexandria database"}, "ground_state": {"method": "r²SCAN", "program": "dft", "energy_above_hull_meV_per_atom": 86, "magnetic_order": "none"}, "notes_on_the_results": {"notes": ["The plasma frequency is 2.68 eV in the ab plane and 1.56 along c, with a root mean square of 2.37. On their own k-mesh, these sums have 0.45 states per eV and atom at the Fermi level.", "The resistivity times λ is 22.7 × 10⁻¹⁶ Ω m² in the ab plane and 56.3 along c, with a harmonic mean of 28.4."]}, "run_times": {"this_property": ["r²SCAN single point with band energies, 5 runs (15 atoms, 196 k-points): from 21 s (bands at 56 k-points) to 82 s (bands at 432 k-points) on 16 vCPUs, summing to 3.6 min.", "BoltzTraP2, band interpolation and Boltzmann transport, 3 runs (15 atoms, 4 bands): from 2 s (56 irreducible k-points) to 3 s (432 irreducible k-points) on 4 vCPUs (Intel Xeon), summing to 7 s.", "Together these used 58 vCPU-minutes."]}}